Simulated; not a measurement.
{"formula": "BiMgInBr6", "space_group": "P-31c", "property": "Bader charges", "method": {"name": "r²SCAN+rVV10, with Bader's analysis of the density", "program": "our DFT code", "known_error": "In our tests on over 100 crystals, our DFT code's and VASP's mean charges of an element differed by 0.01 e in the median, and by about 0.3 e at most, in perchlorates, where our DFT code's match a calculation with all the electrons."}, "notes": ["A Bader charge is not an oxidation state: in a salt it's usually smaller, and in an alloy it also counts how the atoms share the space.", "Our own script averages the atoms' charges, and gives any maximum of the density on a bond between two like atoms of a non-metal or metalloid to those atoms.", "The values leave out spin–orbit coupling.", "The remaining notes are on the crystal's structure and ground state.", "Without spin–orbit coupling, the gap in r²SCAN+rVV10 of a compound of Pb, Bi or Po can be far wider than the real one, as it is in PbTe and Bi₂Te₃.", "With spin–orbit coupling a gap in r²SCAN+rVV10 is usually too narrow, so it needn't be nearer the real one than the gap without."], "structure": {"cell": {"a": 7.153, "c": 13.812}, "sites": [["Bi", "2c", "1/3", "2/3", 0.25], ["Mg", "2d", "2/3", "1/3", 0.25], ["In", "2b", 0, 0, 0], ["Br", "12i", 0.0198, 0.3786, 0.6343]], "relaxed_in": "r²SCAN+rVV10", "starting_structure": "a calculated one from the Alexandria database"}, "values": {"mean_charges_e": {"Bi": 1.53, "Mg": 1.71, "In": 0.78, "Br": -0.67}, "mean_basin_volumes_Å3": {"Bi": 22.1, "Mg": 6.0, "In": 31.2, "Br": 40.1}}, "ground_state": {"method": "r²SCAN+rVV10", "program": "our DFT code", "energy_above_hull_meV_per_atom": 68, "magnetic_order": "none"}, "run_times": {"this_property": ["Our DFT code, r²SCAN+rVV10 single point with Bader charges (18 atoms, 75 k-points): 13 s on 16 vCPUs (Intel Xeon)."]}}